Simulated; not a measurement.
{"formula": "HgIn4SnS8", "space_group": "R3m", "property": "band gap", "method": {"name": "HSE06, without phonons or spin–orbit coupling, but for the values that name the coupling", "program": "dft", "known_error": "In our tests HSE06 closed several narrow gaps, of up to 0.3 eV, and an optical one of 0.75 eV. A zero can also be false where the real crystal has a lower symmetry."}, "notes": ["The calculation keeps the crystal's symmetry, so it could miss a gap that needs orbitals or charges to order, or atoms to pair."], "structure": {"cell": {"a": 7.857, "c": 19.027}, "sites": [["Hg", "3a", 0, 0, 0], ["In", "3a", 0, 0, 0.239], ["In", "9b", 0.1696, 0.8304, 0.4527], ["Sn", "3a", 0, 0, 0.6213], ["S", "3a", 0, 0, 0.3762], ["S", "3a", 0, 0, 0.8619], ["S", "9b", 0.1567, 0.8433, 0.7109], ["S", "9b", 0.1728, 0.8272, 0.194]], "relaxed_in": "r²SCAN", "starting_structure": "a calculated one from the Alexandria database"}, "values": {"band_gap_eV": 0.0, "band_gap_with_spin_orbit_eV": 0.0}, "ground_state": {"method": "r²SCAN", "program": "dft", "energy_above_hull_meV_per_atom": 73, "band_gap_eV": 0.0, "band_gap_with_spin_orbit_eV": 0.0, "magnetic_order": "none"}, "notes_on_the_results": {"notes": ["When HSE06 is made self-consistent with spin–orbit coupling, there is still no gap."]}, "run_times": {"this_property": ["HSE06 single point with band energies (14 atoms, 4×4×4 k-mesh, bands at 2 k-points): 1.9 min on 16 vCPUs (Intel Xeon).", "r²SCAN+SOC single point with band energies (14 atoms, 108 k-points, with a search for the band edges over many further k-points): 34 s on 16 vCPUs (Intel Xeon).", "HSE06+SOC single point with band energies (14 atoms, 4×4×4 k-mesh, bands at 1 k-point): 5.9 min on 32 vCPUs (Intel Xeon).", "Together these used 3.8 vCPU-hours."]}}